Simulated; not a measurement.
{"formula": "SrBi5O9", "space_group": "P1", "property": "electronic permittivity and Born charges", "method": {"name": "HSE06 perturbation theory, with the ions held, on the structure from r²SCAN+rVV10, in its magnetic order", "program": "dft", "known_error": "In our tests of HSE06 on 15 magnetic insulators, beside four in which it gave no value or didn't finish, the electronic permittivity was typically 6% from the measured one, and no crystal's mean error was much over 10%, except in two compounds of Eu, whose values were 20 and 51% too high, but no tested crystal was made of layers or chains."}, "notes": ["The indices and the reflectance, at normal incidence, hold well below the gap and above the vibrations, and the polarisability is by Clausius and Mossotti's relation. A single permittivity is a mean over directions, and the single index and the reflectance follow from the mean electronic permittivity. The principal indices are listed lowest first, and the birefringence is their spread.", "Tensors have x along a and y in the plane of a and b, and a Born tensor is that of the atom at its site's listed position, with a row for each direction of the field. An element's sites are numbered in the structure's order.", "The structure's stability wasn't tested in HSE06.", "The values leave out spin–orbit coupling.", "The remaining notes are on the crystal's structure and ground state.", "Where the moments lie on non-metals, the gap in r²SCAN+rVV10 can be far narrower than a hybrid functional's.", "r²SCAN+rVV10 can choose the wrong magnetic order, or give one to a crystal that really has none."], "caution": "Some of these results are doubtful; see the notes after them.", "structure": {"cell": {"a": 4.06, "b": 6.722, "c": 9.657, "alpha": 81.25, "beta": 77.74, "gamma": 89.13}, "sites": [["Sr", "1a", 0, 0, 0], ["Bi", "1a", 0.1295, 0.4011, 0.653], ["Bi", "1a", 0.3332, 0.1252, 0.33], ["Bi", "1a", 0.5155, 0.4981, 0.9953], ["Bi", "1a", 0.6625, 0.9061, 0.6658], ["Bi", "1a", 0.8094, 0.5855, 0.314], ["O", "1a", -0.0066, 0.3629, 0.8713], ["O", "1a", 0.1844, 0.0665, 0.6827], ["O", "1a", 0.3303, 0.4829, 0.2716], ["O", "1a", 0.4497, 0.1697, 0.1063], ["O", "1a", 0.567, 0.8559, 0.8843], ["O", "1a", 0.5863, 0.5739, 0.6597], ["O", "1a", 0.7641, 0.2659, 0.41], ["O", "1a", 0.8367, 0.9106, 0.2909], ["O", "1a", 0.9124, 0.613, 0.09]], "relaxed_in": "r²SCAN+rVV10", "starting_structure": "a calculated one from the Alexandria database"}, "values": {"electronic_permittivity": 5.68, "refractive_index": 2.38, "principal_refractive_indices": [2.198, 2.367, 2.572], "birefringence": 0.374, "reflectance_below_the_gap": 0.167, "electronic_polarisability_Å3_per_formula_unit": 37.0, "electronic_permittivity_tensor": [[5.61, 0.09, -0.02], [0.09, 6.57, -0.26], [-0.02, -0.26, 4.87]], "born_charges_e": [{"site": "Sr", "mean": 2.55, "tensor": [[2.36, 0.08, 0], [-0.01, 2.71, -0.26], [-0.01, 0.18, 2.57]]}, {"site": "Bi1", "mean": 3.73, "tensor": [[3.75, -0.07, -0.26], [0.19, 3.71, 0.27], [-0.12, 0.38, 3.72]]}, {"site": "Bi2", "mean": 4.53, "tensor": [[5.27, -0.05, 0.06], [-0.12, 5.11, 1.09], [0.09, 0.3, 3.22]]}, {"site": "Bi3", "mean": 4.61, "tensor": [[4.84, -0.21, -0.26], [-0.05, 4.2, -0.46], [-0.41, -0.77, 4.8]]}, {"site": "Bi4", "mean": 3.62, "tensor": [[3.56, 0.19, 0.17], [-0.11, 3.79, -0.66], [0.12, -0.27, 3.52]]}, {"site": "Bi5", "mean": 3.78, "tensor": [[4.46, -0.05, 0.1], [-0.03, 3.15, 0.27], [0, -0.09, 3.74]]}, {"site": "O1", "mean": -2.46, "tensor": [[-2.23, 0.37, 0.65], [0.32, -1.57, -0.45], [0.65, -0.54, -3.57]]}, {"site": "O2", "mean": -2.67, "tensor": [[-3.19, 0.54, 0.03], [0.6, -3.29, 0.25], [-0.05, -0.03, -1.53]]}, {"site": "O3", "mean": -2.88, "tensor": [[-4.06, 0.13, 0.16], [0.04, -2.44, 0.04], [0.01, -0.1, -2.14]]}, {"site": "O4", "mean": -2.4, "tensor": [[-1.28, -0.05, 0.05], [0.05, -2.58, 0.57], [0.07, 0.81, -3.34]]}, {"site": "O5", "mean": -2.33, "tensor": [[-1.45, 0.07, -0.33], [-0.03, -2.21, 0.79], [-0.01, 0.7, -3.33]]}, {"site": "O6", "mean": -2.73, "tensor": [[-3.18, -0.6, -0.06], [-0.69, -3.27, -0.2], [0, -0.08, -1.72]]}, {"site": "O7", "mean": -2.73, "tensor": [[-3.61, -0.24, -0.12], [-0.3, -2.95, -0.58], [-0.07, 0.04, -1.61]]}, {"site": "O8", "mean": -2.06, "tensor": [[-2.1, 0.14, 0.09], [0.36, -2.74, -0.21], [0, -0.12, -1.33]]}, {"site": "O9", "mean": -2.59, "tensor": [[-3.14, -0.24, -0.29], [-0.23, -1.61, -0.48], [-0.28, -0.42, -3.01]]}]}, "ground_state": {"method": "r²SCAN+rVV10", "program": "dft", "energy_above_hull_meV_per_atom": 95, "magnetic_order": "antiferromagnetic", "kind_of_order_is_decided_in_this_method": false}, "notes_on_the_results": {"notes": ["Light that passes straight through the layers has indices of 2.367 and 2.561, which differ by 0.195.", "Where the gap without exact exchange is narrow or closed, as it is here, HSE06's electronic permittivity can be far off. In our test on PbS, as HSE06 relaxed it, it was 24% too low.", "The remaining notes are on the crystal's structure and ground state.", "Learned potentials relaxed some other structures of this formula and put them higher, and DFT didn't calculate them, so one may still be lower.", "The magnetic order is undecided, since the lowest states are too close to rank with confidence.", "The gap depends on the order: in r²SCAN+rVV10 and on the same k-points, another state, with a net moment of 1.0 μB per formula unit, has a gap that is 0.34 eV narrower.", "The ground state's band edges weren't searched for again with spin–orbit coupling, so its gap with that may be too wide."]}, "run_times": {"this_property": ["HSE06 single point (30 atoms, 20 k-points, spin-polarised): 2.6 min on 16 vCPUs (AMD EPYC).", "HSE06 DFPT permittivity and Born charges with their ground state (30 atoms, 20 k-points, further k-points of its own for the field's response, spin-polarised): 44 min on 32 vCPUs (AMD EPYC).", "Together these used 24 vCPU-hours."]}}